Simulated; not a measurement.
{"title": "Infrared bands of the groups that end β-Si₃N₄(0001) with 6.0 NH₂ and 6.0 NH per nm²", "sort": "a face's ending", "surface": "β-Si₃N₄(0001) with 6.0 NH₂ and 6.0 NH per nm²", "series": [{"series": "faces that are ended with NHₓ", "what_changes": "the surface", "here": "β-Si₃N₄(0001) with 6.0 NH₂ and 6.0 NH per nm²"}], "method": {"structures": "The slab was cut from the bulk crystal, with five atomic planes. Its lowest layers are held at the bulk's places, and their cut bonds are capped with H. Its top was annealed with the learned potential PET-MAD-S 1.6, and r²SCAN+rVV10 then chose among several forms. The crystal's own narrow channels run straight through the slab, to its held back. r²SCAN+rVV10 in our DFT code relaxed the slab. The periodic cell is 13.16 by 13.16 Å at 120°, with about 10 Å of vacuum along z. For this record each method relaxed all but the 60 held atoms again, in that same cell, by our quasi-Newton optimiser on VASP's forces, to 0.015 eV/Å unless a doubt says otherwise.", "dft": "Plane-wave PAW DFT in VASP 6.6.1, with a cutoff of 520 eV, the Γ point alone, Gaussian smearing of 0.01 eV, a dipole correction, and no spin unless a note says so. A value is r²SCAN+rVV10's unless it names another method.", "vibrations": "Each method's force constants are from central differences of its forces, at ±0.03 Å, or ±0.015 Å for an H on C, N, O, F or another H. Only the atoms whose positions are listed move: the top's ending groups, and usually the atoms that hold them. The others are held in place, and atoms that a translation of the slab relates share their constants.", "bands": "A band gathers nearby modes with one assignment, and gives their summed intensity and their mean wavenumber, weighted by the intensities of r²SCAN+rVV10's modes. Another method's modes, and those with every moving H replaced by D, are matched by overlap, and left out where that is poor. Modes under 300 cm⁻¹ aren't given, nor the slab's own, nor most that are dark because like groups move out of phase. A band's coupling is the kinetic energy that the held neighbours would have as free masses, as a share of its own. It's stated from 4%, where the band is less sure, and the band is left out from 8%, or from 30% for a ligand's own motion. Some that are given still lie among the slab's own phonons, and would mix with them.", "assignments": "Our code makes the assignments, by each bond's share of the potential energy and the bends' kinetic energies. Shares are rough for bends, and for bonds in a ring or a bridge, so a name with a share under half is unsure too. “On” lists a group's bonded neighbours, and a dash says nothing of a bond's order. Symmetric and antisymmetric compare a bridge's bonds to like atoms, and otherwise the like bonds of the atom that is named first. A skeletal bend changes the directions of the named atom's bonds to heavy atoms. Its share is scaled down above 1100 cm⁻¹, where such motion is mostly recoil. A group is called hydrogen-bonded if its H points towards a C, N, O or F within 2.2 Å, and weakly so within 2.6 Å. Those limits are 2.3 and 2.9 Å for a heavier chalcogen or halogen, and 1.8 and 2.05 Å for a hydride. A force constant is the Cartesian one between the bond's two atoms, along the bond, and not a valence one.", "intensities": "An intensity is the usual double-harmonic one, per mole of cells, for only the named directions of the field. The normal one is from the slope of the whole cell's dipole, so it includes the slab's screening, and is that for a field in the vacuum. The in-plane one sums both directions, from PBEsol's Born charges by perturbation theory, with no dipole correction. These are rough on so few k-points, and what their sum misses zero by is taken off the slab's own heavy atoms. ", "anharmonicity": "“With anharmonicity” is an estimate for stretches of H, which takes each bond as a Morse oscillator whose exponent is from DFT's forces at ±0.06 Å, with one exponent for all of a carbon's H. It's rough for hydrogen-bonded groups."}, "known_errors": ["Against 27 measured bands of groups on oxides and nitrides, mostly as powders or films, r²SCAN+rVV10's wavenumbers (with anharmonicity for stretches of H, and otherwise harmonic) are a median 1.5% off, or 27 cm⁻¹, with 11 too high. 25 are within 6%, and the worst is 9% off. Of 24 differences of 20 cm⁻¹ or more between like bands, 19 have the right sign, and their median error is 60%. 2 more measured bands couldn't be matched with a calculated one. 1 hadn't finished, and couldn't turn the verdict. That missed our marks, which were a median of 2.5%, nine in ten within 6%, four signs in five, and differences to 50%.", "Intensities weren't checked on surfaces. In 21 measured bands of 8 small gases, r²SCAN+rVV10's are a median 18% off, and lie between 0.7 and 1.6 times the measured ones, which are themselves unsure by 10 to 20%.", "On 10 structures, letting one more shell of atoms move moved the bands above 1200 cm⁻¹ by a median of under 0.1% (at most 0.9%), and moved or split the lower ones by a median 0.7% (at most 7.4%). The former's intensities of over 10 km/mol changed by a median of under 1% (at most 87%).", "On 10 structures, a cutoff of 800 eV with finer grids (or on a metal a finer k-mesh and semicore shells) moved the bands above 1200 cm⁻¹ by a median 0.4% (at most 0.9%), and moved or split the lower ones by a median 0.2% (at most 2.1%). The former's intensities of over 10 km/mol changed by a median 3% (at most 25%).", "Wavenumbers are unscaled, and are for this one structure at rest, with its periodic images moving in phase. Overtones, Fermi resonances, line widths, temperature, other conformers and sites, and coupling to groups that are held are all left out."], "on_this_surface": {"moving_atoms": "Si₉N₁₈H₂₇", "modes_given": "84 of 162", "bands": [{"assignment": "antisymmetric N–H stretch of weakly hydrogen-bonded NH₂ on Si", "at": "N133 N134 N135 N142 N143 N144 N151 N152 N153", "modes": 9, "harmonic_per_cm": {"r²SCAN+rVV10": 3600, "rev-vdW-DF2": 3491, "PBEsol": 3509}, "with_anharmonicity_per_cm": 3441, "harmonic_with_D_per_cm": 2654, "normal_intensity_km_per_mol": {"r²SCAN+rVV10": 34, "rev-vdW-DF2": 33, "PBEsol": 70}, "in_plane_intensity_km_per_mol": {"PBEsol": 310}, "bond_Å": {"r²SCAN+rVV10": 1.011, "rev-vdW-DF2": 1.021, "PBEsol": 1.023}, "force_constant_eV_per_Å2": 41.8, "hydrogen_bond": "2.24 Å from H to N"}, {"assignment": "symmetric N–H stretch of weakly hydrogen-bonded NH₂ on Si", "at": "N133 N134 N135 N142 N143 N144 N151 N152 N153", "modes": 9, "harmonic_per_cm": {"r²SCAN+rVV10": 3499, "rev-vdW-DF2": 3393, "PBEsol": 3368}, "range_per_cm": [3495, 3500], "with_anharmonicity_per_cm": 3340, "harmonic_with_D_per_cm": 2529, "normal_intensity_km_per_mol": {"r²SCAN+rVV10": 0.2, "rev-vdW-DF2": 0.7, "PBEsol": 24}, "in_plane_intensity_km_per_mol": {"PBEsol": 2000}, "bond_Å": {"r²SCAN+rVV10": 1.011, "rev-vdW-DF2": 1.021, "PBEsol": 1.023}, "force_constant_eV_per_Å2": 41.8, "hydrogen_bond": "2.24 Å from H to N"}, {"assignment": "N–H stretch of weakly hydrogen-bonded NH on two Si", "at": "N97 N98 N99 N100 N101 N102 N103 N104 N105", "modes": 9, "harmonic_per_cm": {"r²SCAN+rVV10": 3394, "rev-vdW-DF2": 3260, "PBEsol": 3162}, "with_anharmonicity_per_cm": 3221, "harmonic_with_D_per_cm": 2479, "normal_intensity_km_per_mol": {"r²SCAN+rVV10": 100, "rev-vdW-DF2": 110, "PBEsol": 170}, "in_plane_intensity_km_per_mol": {"PBEsol": 3900}, "bond_Å": {"r²SCAN+rVV10": 1.021, "rev-vdW-DF2": 1.032, "PBEsol": 1.04}, "force_constant_eV_per_Å2": 38.1, "hydrogen_bond": "2.24 Å from H to N"}, {"assignment": "scissor of NH₂ on Si", "at": "N133 N134 N135 N142 N143 N144 N151 N152 N153", "modes": 9, "harmonic_per_cm": {"r²SCAN+rVV10": 1539, "rev-vdW-DF2": 1490, "PBEsol": 1453}, "range_per_cm": [1522, 1544], "by_field_per_cm": {"normal": 1544, "in_plane": 1522}, "harmonic_with_D_per_cm": 1160, "normal_intensity_km_per_mol": {"r²SCAN+rVV10": 290, "rev-vdW-DF2": 270, "PBEsol": 280}, "in_plane_intensity_km_per_mol": {"PBEsol": 33}}, {"assignment": "bend of NH on two Si", "at": "N97 N98 N99 N100 N101 N102 N103 N104 N105", "mixed_with": "antisymmetric Si–N stretch of NH on two Si (13%)", "modes": 9, "harmonic_per_cm": {"r²SCAN+rVV10": 1212, "rev-vdW-DF2": 1188, "PBEsol": 1186}, "range_per_cm": [1208, 1250], "by_field_per_cm": {"normal": 1250, "in_plane": 1210}, "normal_intensity_km_per_mol": {"r²SCAN+rVV10": 130, "rev-vdW-DF2": 110, "PBEsol": 96}, "in_plane_intensity_km_per_mol": {"PBEsol": 1900}}, {"assignment": "antisymmetric Si–N stretch of NH on two Si", "at": "N97 N98 N99 N100 N101 N102 N103 N104 N105", "mixed_with": "bend of NH on two Si (7%)", "modes": 9, "harmonic_per_cm": {"r²SCAN+rVV10": 953, "rev-vdW-DF2": 931, "PBEsol": 938}, "range_per_cm": [940, 966], "by_field_per_cm": {"normal": 940, "in_plane": 953}, "normal_intensity_km_per_mol": {"r²SCAN+rVV10": 35, "rev-vdW-DF2": 31, "PBEsol": 30}, "in_plane_intensity_km_per_mol": {"PBEsol": 2800}, "bond_Å": {"r²SCAN+rVV10": 1.709, "rev-vdW-DF2": 1.718, "PBEsol": 1.718}, "force_constant_eV_per_Å2": 20.4}, {"assignment": "rock of NH₂ on Si", "at": "N133 N134 N135 N142 N143 N144 N151 N152 N153", "share_percent": 77, "modes": 9, "harmonic_per_cm": {"r²SCAN+rVV10": 872, "rev-vdW-DF2": 859, "PBEsol": 882}, "range_per_cm": [871, 910], "harmonic_with_D_per_cm": 687, "normal_intensity_km_per_mol": {"r²SCAN+rVV10": 0.1, "rev-vdW-DF2": 0.1, "PBEsol": 0.0}, "in_plane_intensity_km_per_mol": {"PBEsol": 2600}}, {"assignment": "Si–N stretch of NH₂ on Si", "at": "N133 N134 N135 N142 N143 N144 N151 N152 N153", "share_percent": 78, "mixed_with": "motion of the slab's own bonds (10%)", "modes": 9, "harmonic_per_cm": {"r²SCAN+rVV10": 827, "rev-vdW-DF2": 804, "PBEsol": 812}, "range_per_cm": [820, 852], "by_field_per_cm": {"normal": 852, "in_plane": 820}, "harmonic_with_D_per_cm": 785, "normal_intensity_km_per_mol": {"r²SCAN+rVV10": 200, "rev-vdW-DF2": 170, "PBEsol": 87}, "in_plane_intensity_km_per_mol": {"PBEsol": 400}, "bond_Å": {"r²SCAN+rVV10": 1.728, "rev-vdW-DF2": 1.741, "PBEsol": 1.732}, "force_constant_eV_per_Å2": 20.2}, {"assignment": "bend of NH on two Si", "at": "N97 N98 N99 N100 N101 N102 N103 N104 N105", "share_percent": 72, "mixed_with": "wag of NH₂ on Si (7%)", "modes": 9, "harmonic_per_cm": {"r²SCAN+rVV10": 779, "rev-vdW-DF2": 783, "PBEsol": 828}, "range_per_cm": [771, 790], "harmonic_with_D_per_cm": 570, "normal_intensity_km_per_mol": {"r²SCAN+rVV10": 0.7, "rev-vdW-DF2": 0.0, "PBEsol": 55}, "in_plane_intensity_km_per_mol": {"PBEsol": 1100}}, {"assignment": "wag of NH₂ on Si", "at": "N133 N134 N135 N142 N143 N144 N151 N152 N153", "share_percent": 58, "coupling_percent": 4, "modes": 3, "harmonic_per_cm": {"r²SCAN+rVV10": 543, "rev-vdW-DF2": 539, "PBEsol": 569}, "range_per_cm": [542, 559], "harmonic_with_D_per_cm": 459, "normal_intensity_km_per_mol": {"r²SCAN+rVV10": 4.4, "rev-vdW-DF2": 7.3, "PBEsol": 12}, "in_plane_intensity_km_per_mol": {"PBEsol": 2.4}}], "strongest_left_out_for_their_coupling": ["wag of NH₂ on Si", "symmetric Si–N stretch of NH on two Si", "torsion of NH₂ on Si", "skeletal bend at Si on four N", "skeletal bend at NH on two Si"], "agreement": "rev-vdW-DF2's wavenumbers lie a mean 2.2% below r²SCAN+rVV10's, and it agrees on the order of 8 of 8 pairs of bands 20 to 200 cm⁻¹ apart. PBEsol's wavenumbers lie a mean 1.2% below r²SCAN+rVV10's, and it agrees on the order of 7 of 8 pairs of bands 20 to 200 cm⁻¹ apart.", "positions_Å": "Si85 1.54 2.21 11.77; Si86 1.54 9.81 11.77; Si87 -5.04 6.01 11.77; Si88 3.90 4.02 11.77; Si89 3.90 11.62 11.77; Si90 -2.68 7.82 11.77; Si91 1.14 5.16 11.77; Si92 1.14 12.76 11.77; Si93 -5.43 8.96 11.77; N97 -0.16 10.02 11.69; N98 -6.74 6.22 11.69; N99 -0.16 2.42 11.69; N100 4.56 2.45 11.69; N101 4.56 10.05 11.69; N102 -2.02 6.25 11.69; N103 -4.40 10.32 11.69; N104 2.17 6.52 11.69; N105 2.17 14.12 11.69; H124 4.14 1.82 12.37; H125 4.14 9.42 12.37; H126 -2.44 5.62 12.37; H127 -3.65 10.27 12.37; H128 2.93 6.48 12.37; H129 2.93 14.07 12.37; H130 -0.50 10.70 12.37; H131 -7.08 6.90 12.37; H132 -0.50 3.10 12.37; N133 2.10 1.38 13.17; N134 2.10 8.97 13.17; N135 -4.48 5.17 13.17; H136 2.03 1.91 14.03; H137 2.03 9.51 14.03; H138 -4.55 5.71 14.03; H139 1.79 0.42 13.30; H140 1.79 8.02 13.31; H141 -4.79 4.22 13.30; N142 4.34 4.93 13.17; N143 4.34 12.52 13.17; N144 -2.24 8.73 13.17; H145 -2.67 8.40 14.03; H146 3.91 4.60 14.03; H147 3.91 12.20 14.03; H148 5.32 5.14 13.30; H149 5.32 12.73 13.30; H150 -1.26 8.93 13.31; N151 0.14 5.09 13.17; N152 0.14 12.69 13.17; N153 -6.44 8.89 13.17; H154 0.64 4.88 14.03; H155 0.64 12.48 14.03; H156 -5.94 8.69 14.03; H157 -0.53 5.84 13.31; H158 -0.53 13.43 13.30; H159 -7.11 9.63 13.30"}, "run_times": ["r²SCAN+rVV10 relaxation in VASP, after a rough warm-up in PBEsol (159 atoms): 454 s on 32 vCPUs (AMD EPYC).", "r²SCAN+rVV10 force constants and dipole derivatives by finite differences in VASP, after a rough warm-up in PBEsol, 6 runs (159 atoms): 3,692 to 12,455 s each on 32 vCPUs (AMD EPYC).", "rev-vdW-DF2 relaxation in VASP, after a rough warm-up in PBEsol (159 atoms): 1,232 s on 16 vCPUs (AMD EPYC).", "rev-vdW-DF2 force constants and dipole derivatives by finite differences in VASP, after a rough warm-up in PBEsol, 6 runs (159 atoms): 1,787 to 4,535 s each on 16 vCPUs (AMD EPYC, Intel Xeon).", "PBEsol relaxation in VASP, after a rough warm-up in PBEsol (159 atoms): 695 s on 16 vCPUs (Intel Xeon).", "PBEsol force constants and dipole derivatives by finite differences in VASP, after a rough warm-up in PBEsol, 6 runs (159 atoms): 805 to 1,882 s each on 16 vCPUs (AMD EPYC).", "PBEsol Born charges by perturbation theory in VASP, after a rough warm-up in PBEsol (159 atoms): 4,654 s on 16 vCPUs (AMD EPYC)."]}